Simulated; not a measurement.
{"property": "XPS core-level shifts at a defect", "host": "4H-SiC", "formula": "SiC", "space_group": "P6_3mc", "defect": "S on a site of Si", "symbol": "S_Si(+2)", "charge": 2, "series": ["Core-level shifts of S in 4H-SiC", "Core-level shifts of the host's atoms around a guest on a site of Si in 4H-SiC"], "method": "Every value is calculated by DFT, and not measured, in the plane-wave PAW program VASP 6.6.1. The cell has 160 sites, on a lattice from r²SCAN in our DFT code, with one mean-value k-point, a cutoff of 410 eV and the PAW files C, S_GW and Si_GW. The start is the lowest state of this charge in an earlier search of many sites, shapes and spins, in r²SCAN and HSE06. Its relaxation is in the meta-GGA r²SCAN, as a closed shell. That state's bonds, charges and core levels are used to choose at most three atoms, within 5.5 Å of the defect. On that structure, r²SCAN, the screened hybrid HSE06 and the GGA PBEsol give each one's binding energy as the difference of two total energies (ΔSCF), without and with a whole core hole. Its electron leaves the cell, the valence electrons relax, and the atoms and the other core electrons are held. The hole has no spin, and there is no spin–orbit coupling. Such an energy holds a constant of the PAW file, so only its shift is given, from a reference in the same supercell. Our own code aligns each cell with the perfect one by its far atoms' core levels, and takes out the potential of a charged defect's images, as Kumagai and Oba's point charges (Phys. Rev. B 89, 195205) in the crystal's calculated static permittivity. Bader charges are from critic2, with the smooth valence density summed in the whole density's basins, so they can differ from all-electron ones. The warm-ups start from neutral atoms' density, which in a charged cell draws a harmless warning from VASP's mixer (BRMIX).", "definitions": "A positive shift is to a higher binding energy. It's that between two peaks of one sample, with one Fermi level, in the limit of few defects. A defect that moves the Fermi level also moves all the peaks together, which isn't counted. A charged defect's own potential is counted, with no screening by free carriers or by a nearby defect of the other sign. The initial-state part is from the Kohn–Sham core level in the ground state, and the screening part is the rest, which is negative where the electrons screen the hole better than at the reference. The final state is the one that an SCF with a closed shell reached, and there are no satellites, widths or intensities. Few atoms lie beside a dilute defect, so a shift doesn't show that its peak could be seen. A small v is a vacancy.", "lab_check": "This method missed its lab check, whose mark was a mean miss of 25%. On 36 shifts of a host's atom with one or two known bonds changed, r²SCAN's mean miss was 0.63 eV, or 56% of the measured shifts' mean size (59% in HSE06 and 52% in PBEsol). Of the 34 that were measured at 0.3 eV or more, it gave 33 the right sign and 1 almost no shift, but it gave the smaller shift of Si–H in silicon the wrong sign. All are lines of O, C, Si, Ge or As, so no metal's line was checked, and none was measured at a lone defect in a bulk crystal. They are of the same bond at a surface, at an interface or in a film, where its strain, screening and charge differ. Our shift was too large in 13 of the 14 where our defect was charged (mostly O–H), and too small in 15 of the 22 where it was neutral. On 6 shifts between two forms of a guest, mostly in heavily doped or implanted samples, r²SCAN's mean miss was 2.55 eV (89%), with every sign right. Most of that miss is from two shifts in SiO₂ between forms of opposite charge, which it made about 2.5 times too large.", "known_error": "In our tests in r²SCAN, a cell about twice as large moved 35 shifts at 16 charged defects by a mean 0.02 eV (1.5% of their mean size) and at most 0.08, and 12 shifts at 6 neutral ones by a mean 0.04 eV (6%) and at most 0.15, at a deep defect in silicon. A cutoff of 600 eV with harder PAW files for the light elements moved 20 shifts by a mean 0.01 eV (0.7%). Like atoms' core levels in the perfect cells differ by up to 0.04 eV, and mostly by under 0.01, so a shift of under 0.1 eV means little. Searching 47 defects again, with three times the random moves, found a state that was over 0.1 eV lower at 5 of their 154 stable charges (3%), all in oxides.", "notes": ["In our tests on a few gas molecules, the frozen core of this PAW file for S made S 2p shifts about 6% larger than all-electron ΔSCF's in PySCF.", "In our tests on a few gas molecules, the frozen core of this PAW file for Si made Si 2p shifts about 10% larger than all-electron ΔSCF's in PySCF with bonds to F or Cl, and about 20% with bonds to O."], "lines": [{"line": "S 2p", "atom": "S1", "which": "the defect's own S", "neighbours_in_r²SCAN": "4 C at 1.80 Å", "Bader_charge_in_r²SCAN_e": 0.5, "against": "the line of S_C(+2) in the same crystal", "shift_eV": {"r²SCAN": 3.14, "HSE06": 3.29, "PBEsol": 3.0}, "agreement_between_methods": "The three methods agree on the sign. They span 0.29 eV, or 9% of their mean size.", "parts_in_r²SCAN_eV": {"initial_state": 3.34, "screening": -0.2}, "alignment_and_images_included_in_r²SCAN_eV": -0.07, "reference_sites_in_r²SCAN": [{"neighbours": "4 Si at 2.18 to 2.19 Å", "Bader_charge_e": -1.59}]}, {"line": "C 1s", "atom": "C3", "which": "the C whose bonds the defect changes most, or one of several such, which is on or near a site of its own, 1.8 Å from the nearest part of the defect", "neighbours_in_r²SCAN": "1 S at 1.80 Å and 3 Si at 1.95 to 1.96 Å", "Bader_charge_in_r²SCAN_e": -1.87, "against": "the line of C on the same kind of site in the perfect crystal", "shift_eV": {"r²SCAN": 2.31, "HSE06": 2.38, "PBEsol": 2.2}, "shift_from_the_mean_line_of_all_its_sites_eV": {"r²SCAN": 2.28, "HSE06": 2.35, "PBEsol": 2.17}, "agreement_between_methods": "The three methods agree on the sign. They span 0.18 eV, or 8% of their mean size.", "parts_in_r²SCAN_eV": {"initial_state": 2.5, "screening": -0.19}, "alignment_and_images_included_in_r²SCAN_eV": 0.67, "reference_sites_in_r²SCAN": [{"is_this_atom's": true, "share": 0.5, "neighbours": "4 Si at 1.88 to 1.90 Å", "Bader_charge_e": -2.73, "shift_from_the_mean_eV": -0.03}, {"share": 0.5, "neighbours": "4 Si at 1.89 Å", "Bader_charge_e": -2.73, "shift_from_the_mean_eV": 0.03}]}, {"line": "Si 2p", "atom": "Si14", "which": "of the Si at and around the defect, the one with the largest initial-state shift, which is on or near a site of its own, 3.1 Å from the nearest part of the defect", "neighbours_in_r²SCAN": "4 C at 1.86 to 1.95 Å", "Bader_charge_in_r²SCAN_e": 2.73, "against": "the line of Si on the same kind of site in the perfect crystal", "shift_eV": {"r²SCAN": 0.96, "HSE06": 0.97, "PBEsol": 0.93}, "shift_from_the_mean_line_of_all_its_sites_eV": {"r²SCAN": 0.94, "HSE06": 0.95, "PBEsol": 0.91}, "agreement_between_methods": "The three methods agree on the sign. They span 0.04 eV, or 4% of their mean size.", "parts_in_r²SCAN_eV": {"initial_state": 0.96, "screening": 0.0}, "alignment_and_images_included_in_r²SCAN_eV": 0.64, "reference_sites_in_r²SCAN": [{"is_this_atom's": true, "share": 0.5, "neighbours": "4 C at 1.88 to 1.89 Å", "Bader_charge_e": 2.74, "shift_from_the_mean_eV": -0.02}, {"share": 0.5, "neighbours": "4 C at 1.89 to 1.90 Å", "Bader_charge_e": 2.73, "shift_from_the_mean_eV": 0.02}]}], "structure_in_r²SCAN": {"shape": "One S lies on a 4-fold site of Si, with 4 C at 1.80 Å. The site of Si that holds S is of kind 1 of 2, which has 4 C at 1.88 to 1.89 Å in the perfect crystal.", "largest_force_eV_per_Å": 0.01, "triplet_above_the_closed_shell_at_this_structure_and_k_point_eV": 2.81, "nearest_and_most_shifted_atoms": {"columns": "atom, x, y and z (Å from the defect's middle), Bader charge (e), and initial-state shift (eV; C 1s, S 2p and Si 2p) from its own site in the perfect crystal, or for one of the defect's own atoms from its reference", "rows": ["S1 0.000 0.000 0.000 +0.50 +3.34", "C2 -1.467 -0.847 -0.600 -1.87 +2.49", "C3 1.469 -0.847 -0.600 -1.87 +2.50", "C4 0.000 1.696 -0.600 -1.87 +2.50", "C5 0.001 0.000 1.801 -1.88 +2.48", "Si6 -3.097 0.030 0.018 +2.74 +0.95", "Si7 -1.523 -2.697 0.017 +2.73 +0.95", "Si8 3.099 0.030 0.018 +2.73 +0.94", "Si9 -1.572 0.908 2.511 +2.72 +0.94", "Si10 1.576 2.669 0.018 +2.73 +0.95", "Si11 1.524 -2.699 0.018 +2.73 +0.96", "Si12 0.001 -1.818 2.511 +2.72 +0.94", "Si13 1.575 0.908 2.512 +2.72 +0.93", "Si14 -1.575 2.671 0.017 +2.73 +0.96", "Si15 0.000 1.764 -2.559 +2.72 +0.94", "Si16 1.527 -0.881 -2.560 +2.72 +0.94"]}, "references": {"S_C(+2)": "One S lies on a 4-fold site of C, with 4 Si at 2.18 to 2.19 Å. The site of C that holds S is of kind 1 of 2, which has 4 Si at 1.88 to 1.90 Å in the perfect crystal."}, "primitive_cell_Å": ["3.0779 0.0000 0.0000", "-1.5390 2.6655 0.0000", "0.0000 0.0000 10.0772"], "supercell_matrix": [[0, 4, 0], [2, -1, -1], [-5, -2, 0]], "nearest_image_Å": 12.3}, "run_times": ["r²SCAN relaxation in VASP, with core levels and a triplet's single point, 2 runs (160 atoms): 292 to 444 s each on 16 vCPUs (AMD EPYC).", "r²SCAN relaxation of the perfect cell in VASP, with core levels and Bader charges (160 atoms): 369 s on 16 vCPUs (AMD EPYC).", "r²SCAN single point in VASP, and its Bader charges in critic2, 3 runs (160 atoms): 172 to 278 s each on 16 vCPUs (AMD EPYC).", "r²SCAN single points without a core hole and with each, in VASP, from a semilocal warm-up, 4 runs (160 atoms): 341 to 752 s each on 16 vCPUs (AMD EPYC).", "HSE06 single point without a core hole, in VASP, from a semilocal warm-up, 3 runs (160 atoms): 651 to 808 s each on 16 vCPUs (AMD EPYC, Intel Xeon).", "HSE06 single point with a core hole, in VASP, from a semilocal warm-up, 8 runs (160 atoms): 397 to 790 s each on 16 vCPUs (AMD EPYC, Intel Xeon).", "PBEsol single points without a core hole and with each, in VASP, from a semilocal warm-up, 4 runs (160 atoms): 191 to 323 s each on 16 vCPUs (AMD EPYC).", "PBEsol single point without a core hole, in VASP, from a semilocal warm-up (160 atoms): 72 s on 16 vCPUs (AMD EPYC)."]}